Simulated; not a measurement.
{"film": "amorphous In–Ga–Zn oxide (In:Ga:Zn = 2:1:3)", "defect": "an oxygen vacancy", "method": "Plane-wave PAW DFT in VASP 6.6.1, with the potentials In_d, Ga_d_GW, Zn, O and H, at 450 eV, in a periodic amorphous cell of about 72 metal atoms, made self-consistent at the one k-point (¼, ¼, ¼). Each run begins with a rough one in PBEsol, which in a charged cell gives a BRMIX warning, as it starts from neutral atoms. Every run is a single point at a structure that r²SCAN relaxed in our DFT code, in a cell that a learned potential had quenched. A defect's structure is a minimum from a search about one site. It needn't be the lowest there, nor its charge the stable one. The cell has one defect for about 100 O, and a uniform background cancels any charge. Its O are matched to the perfect film's by the least movement, which also names any vacant site, and a distance from the defect is from the nearest of that site and its H. r²SCAN and LAK are meta-GGAs, and HSE06 is a screened hybrid. A hyperfine coupling, as ESR or ENDOR sees it, is between the cell's one unpaired electron and a nucleus, with the atoms at rest, scalar relativity and no spin–orbit coupling. It has an isotropic (Fermi contact) part and a dipolar one, and its principal values include both. The core's polarisation is included for O, and left out for the metals. The nuclear g-factors are 5.586 for ¹H, −0.758 for ¹⁷O, 1.231 for ¹¹⁵In, 1.344 for ⁶⁹Ga and 0.350 for ⁶⁷Zn, from PySCF's table. An atom's spin is that within its own sphere, so the atoms' spins add up to less than one, and H's small sphere holds only about 37% of a neutral H atom's. The spread is the share of the atoms over which the spin lies, by the participation ratio of their spins' sizes. The pattern's standard deviation is that in field of all the ESR lines together, resolved splittings included, from the couplings of all the cell's In, Ga and H, taken as those isotopes, over all directions, at a g of 2 and in a much greater field. It isn't one line's width, and where one nucleus gives most of it, ESR may see separate lines. In, Ga and Zn count as bonded to O within 2.65, 2.35 and 2.5 Å, and to H within 2.45, 2.2 and 2.25, and H to O within 1.3.", "film's_making": "The film is modelled by 7 cubic, periodic and stoichiometric cells of 162 atoms, with no surface and no hydrogen of their own. A learned potential cooled each from a melt, at 10 K/ps from 1,900 to 700 K, at no pressure. 3 more of this film's cells were dropped for beginning to crystallise. r²SCAN relaxed the cells to zero pressure, though a cube keeps a shear stress of about 1 GPa, and aged them: it put a vacancy (neutral, and +2) or a proton at each O, or a hydride beside each metal atom, relaxed, undid that and relaxed again, and kept any form that was over 0.04 eV lower with no O–O or metal–metal bond. A wider search can still find lower ones. A sputtered or ALD film isn't made so, and its structure may differ.", "known_errors": "Such a form is almost never the stable one, and many sites have none. Of about 2,100, 99% lay over the mean of the two neighbouring charges in HSE06, and a neutral H atom by 1.7 to 3.2 eV. In eight small radicals in r²SCAN, each element's largest principal values were on average within 3% of those of PySCF with all electrons. In another, whose spin lies in a p orbital of O, r²SCAN's isotropic part there was 50% too large, and HSE06's 4%. At a Zn with spin in its d shell, the core's term that is left out can exceed the isotropic coupling. In six defects' cells in r²SCAN, four k-points moved the largest isotropic coupling by at most 3%, though in three the gap closed, so a larger cell, which wasn't tried, might not hold the electron so. LAK's and HSE06's values are at r²SCAN's structure, and would differ at their own. No second code has repeated a film.", "lab_check": "Against the largest principal values at ten nuclei, of interstitial Zn in ZnSe, H in CaF₂, muonium in MgO and the radicals ZnH, GaO and InO, HSE06's median miss was 5%, with eight within 30%, which passes our bars of 15% and three quarters. r²SCAN's was 5%, and LAK's 6%. But the only Ga and In among them, in GaO and InO, were 46 and 68% too small in HSE06, 30 and 44% in r²SCAN, and 10 and 12% in LAK. We found no measured coupling of a vacancy, or in a film.", "series": "Hyperfine couplings: oxygen vacancies in amorphous In–Ga–Zn oxide (In:Ga:Zn = 2:1:3)", "cell": {"name": "cell 5, site 106", "atoms_with_no_defect": "In24 Ga12 Zn36 O90", "side_Å": 12.71, "film's_density_g/cm³": 6.06}, "charge": "+1", "metals_about_the_vacant_site_in_the_perfect_film": "In2GaZn", "about_this_form": ["A wider search in r²SCAN has since found a lower form at this site and charge.", "In r²SCAN this form's highest filled level lies over the conduction edge or within 0.6 eV of it, so in a larger cell the band may take its electrons."], "electrons": "one more than O²⁻, OH⁻, H⁻ and H₂ need", "spin's_spread": {"r²SCAN": 0.065, "LAK": 0.062, "HSE06": 0.054}, "atom_with_the_most_spin_in_its_sphere": {"r²SCAN": "Ga 26", "LAK": "Ga 26", "HSE06": "Ga 26"}, "nuclei,_which_are_any_H_and_the_atoms_with_the_most_spin_or_contact_density": [{"nucleus": "⁶⁹Ga of atom 26", "neighbours": "O at 1.78, 1.84 and 1.91 Å; nearest metal In at 3.01 Å", "from_the_defect_Å": 2.72, "in_the_perfect_film": "O at 1.81, 1.87, 1.88, 2.09 and 2.24 Å; nearest metal Zn at 2.95 Å", "moved_from_there_Å": 0.88, "spin_in_s,_p_and_d": {"r²SCAN": "0.044 0.059 0.017", "LAK": "0.044 0.059 0.017", "HSE06": "0.045 0.062 0.018"}, "isotropic_coupling_MHz": {"r²SCAN": 833, "LAK": 850, "HSE06": 838}, "principal_values_MHz": {"r²SCAN": [787, 795, 918], "LAK": [800, 807, 944], "HSE06": [791, 798, 926]}}, {"nucleus": "¹¹⁵In of atom 10", "neighbours": "O at 2.11, 2.13, 2.16 and 2.18 Å; nearest metal Zn at 3.03 Å", "from_the_defect_Å": 5.76, "in_the_perfect_film": "O at 2.04, 2.10, 2.10 and 2.12 Å; nearest metal Zn at 2.99 Å", "moved_from_there_Å": 0.32, "spin_in_s,_p_and_d": {"r²SCAN": "0.054 0.042 0.011", "LAK": "0.056 0.046 0.010", "HSE06": "0.066 0.044 0.012"}, "isotropic_coupling_MHz": {"r²SCAN": 1640, "LAK": 1593, "HSE06": 1837}, "principal_values_MHz": {"r²SCAN": [1588, 1593, 1740], "LAK": [1536, 1539, 1703], "HSE06": [1780, 1783, 1948]}}, {"nucleus": "¹⁷O of atom 83", "neighbours_(and_how_many_O_each_metal_has)": "Zn at 2.02 Å (4 O), In at 2.11 Å (4 O), In at 2.24 Å (6 O), In at 2.30 Å (6 O)", "from_the_defect_Å": 5.44, "in_the_perfect_film": "In at 2.04 Å (4 O), Zn at 2.05 Å (4 O), In at 2.29 Å (6 O), In at 2.33 Å (6 O)", "moved_from_there_Å": 0.13, "spin_in_s,_p_and_d": {"r²SCAN": "0.007 0.062 0.000", "LAK": "0.007 0.065 0.000", "HSE06": "0.008 0.064 0.000"}, "isotropic_coupling_MHz": {"r²SCAN": -58.3, "LAK": -59.8, "HSE06": -63.8}, "principal_values_MHz": {"r²SCAN": [-46.4, -46.4, -82.0], "LAK": [-48.0, -48.2, -83.1], "HSE06": [-51.0, -51.1, -89.1]}}, {"nucleus": "¹⁷O of atom 115", "neighbours_(and_how_many_O_each_metal_has)": "Ga at 1.78 Å (3 O), Zn at 2.08 Å (4 O), In at 2.15 Å (5 O)", "from_the_defect_Å": 3.0, "in_the_perfect_film": "Ga at 1.81 Å (5 O), Zn at 2.01 Å (4 O), In at 2.12 Å (5 O)", "moved_from_there_Å": 0.32, "spin_in_s,_p_and_d": {"r²SCAN": "0.005 0.060 0.000", "LAK": "0.005 0.069 0.000", "HSE06": "0.005 0.058 0.000"}, "isotropic_coupling_MHz": {"r²SCAN": -40.8, "LAK": -44.2, "HSE06": -39.7}, "principal_values_MHz": {"r²SCAN": [-28.2, -28.9, -65.3], "LAK": [-31.2, -32.1, -69.4], "HSE06": [-27.6, -27.9, -63.7]}}, {"nucleus": "¹¹⁵In of atom 22", "neighbours": "O at 2.09, 2.11, 2.11, 2.14 and 2.22 Å; nearest metal Zn at 3.15 Å", "from_the_defect_Å": 2.44, "in_the_perfect_film": "O at 2.14, 2.14, 2.16, 2.22, 2.23 and 2.25 Å; nearest metal Ga at 2.97 Å", "moved_from_there_Å": 0.21, "spin_in_s,_p_and_d": {"r²SCAN": "0.006 0.004 0.001", "LAK": "0.006 0.004 0.001", "HSE06": "0.006 0.004 0.001"}, "isotropic_coupling_MHz": {"r²SCAN": 180, "LAK": 155, "HSE06": 164}, "principal_values_MHz": {"r²SCAN": [176, 176, 188], "LAK": [150, 151, 163], "HSE06": [160, 160, 173]}}, {"nucleus": "¹¹⁵In of atom 5", "neighbours": "O at 2.09, 2.13, 2.15, 2.15 and 2.23 Å; nearest metal Zn at 3.01 Å", "from_the_defect_Å": 4.16, "in_the_perfect_film": "O at 2.09, 2.12, 2.14, 2.16 and 2.19 Å; nearest metal Zn at 3.02 Å", "moved_from_there_Å": 0.15, "spin_in_s,_p_and_d": {"r²SCAN": "0.002 0.001 0.001", "LAK": "0.002 0.001 0.001", "HSE06": "0.002 0.001 0.000"}, "isotropic_coupling_MHz": {"r²SCAN": 61.1, "LAK": 44.8, "HSE06": 57.5}, "principal_values_MHz": {"r²SCAN": [59.1, 59.8, 64.3], "LAK": [42.6, 43.5, 48.2], "HSE06": [55.7, 56.1, 60.8]}}], "ESR_pattern's_standard_deviation_mT": {"whole": {"r²SCAN": 173.1, "LAK": 168.1, "HSE06": 192.6}, "without_the_nucleus_that_adds_most": {"r²SCAN": 39.7, "LAK": 38.3, "HSE06": 38.7}}, "run_times": ["r²SCAN single point with spin, and hyperfine couplings, in VASP (161 atoms): 2,034 s on 16 vCPUs (AMD EPYC).", "LAK single point with spin, and hyperfine couplings, in VASP (161 atoms): 2,436 s on 16 vCPUs (AMD EPYC).", "HSE06 single point with spin, and hyperfine couplings, in VASP (161 atoms): 4,275 s on 32 vCPUs (AMD EPYC)."]}